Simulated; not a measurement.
{"formula": "SrUF6", "space_group": "Fm-3m", "property": "refractive index and optical absorption", "method": {"name": "r²SCAN+U by independent particles, moved to HSE06's gap, without excitons, local fields, phonons or spin–orbit coupling", "program": "dft", "known_error": "We have no test on magnets, and in our tests on 54 other crystals with direct gaps over 1.2 eV, it missed the refractive index measured below the gap by 3% on average."}, "notes": ["In a magnet one shift for all transitions is crude, and those within an ion's own shell, which colour many such crystals, are missing. Its magnetic order, with its orbitals, has less symmetry than the given structure, and so adds to any difference between polarisations. Domains, or warmth, would average that part out. With uranium, spin–orbit coupling could lower the edge by anything from almost nothing to about 1.2 eV, and no value from this spectrum is corrected for that. If p, d or f levels of uranium form a band edge, spin–orbit coupling mixes them, which can brighten a weak or forbidden transition, though not one that parity forbids, and can shrink the spread between polarisations. r²SCAN+U misplaces the f levels of uranium, so the transitions from or to them are unreliable.", "Spin–orbit coupling, which is left out, splits a partly filled f shell, and may change the gap and this spectrum markedly.", "The onsets share the error of HSE06's gap. We have no test on such magnets, and in our tests on four magnetic dioxides of actinides HSE06 missed the measured gap by 0.3 eV on average.", "The remaining notes are on the crystal's structure and ground state.", "The ground state's moments on uranium are the spins alone, without the orbital moments that spin–orbit coupling brings. The real moments on uranium, and their order, may be quite different, or they may vanish.", "An order of f orbitals can distort a crystal far more here than it really does.", "In our tests on UO₂, CeO₂ and CeF₃, the gap in r²SCAN+U was about 1 to 3 eV too narrow (against the measured gaps in Chen and Kaltsoyannis, J. Phys. Chem. C 126, 11426, 2022; Lukens et al., Chemical Science, 2023; and Itoh et al., Journal of Luminescence, 2009).", "With spin–orbit coupling a gap in r²SCAN+U is usually too narrow, so it needn't be nearer the real one than the gap without.", "r²SCAN+U can choose the wrong magnetic order, or give one to a crystal that really has none."], "caution": "The crystal's structure or ground state is in some doubt; see the notes after the results.", "structure": {"cell": {"a": 9.212}, "sites": [["Sr", "4a", 0, 0, 0], ["U", "4b", 0.5, 0.5, 0.5], ["F", "24e", 0.2624, 0, 0]], "relaxed_in": "r²SCAN+U (U = 1 eV on uranium)", "starting_structure": "a calculated one from the Alexandria database"}, "values": {"refractive_index_at_long_wavelengths": 1.37, "electronic_permittivity": 1.88, "refractive_index_at_589_nm": 1.38, "abbe_number": 69, "onset_of_direct_absorption_at_1_per_μm_eV": 6.78, "onset_above_band_gap_eV": 3.15, "onset_of_direct_absorption_at_10_per_μm_eV": 6.89, "direct_absorption_at_589_nm_per_μm": 0, "efficiency_of_an_ideal_solar_cell_0.5_μm_thick_by_direct_absorption_percent": 0.0}, "ground_state": {"method": "r²SCAN+U", "program": "dft", "energy_above_hull_meV_per_atom": 98, "magnetic_order": "ferromagnetic", "kind_of_order_is_decided_in_this_method": false}, "notes_on_the_results": {"notes": ["Every transition is moved up by 1.40 eV, which makes the least direct gap 3.62 eV, as in HSE06. That is also its band gap.", "The transition across r²SCAN+U's least direct gap, at L, is forbidden or nearly so: its Kane energy 2|p|²/m is under 0.01 eV. No transition at that point up to 3.0 eV higher has a mean Kane energy of 1 eV.", "Direct absorption that is under 1 per μm, but can still matter in a thick piece, begins at the least direct gap of 3.62 eV.", "Some polarisation reaches 1 per μm at 6.77 eV, and at 6.86 eV all of them do, a spread of 0.09 eV.", "Up to 11 eV, the mean ε₂, smoothed by 0.1 eV, has peaks of 0.74 at 7.1 eV, 0.53 at 8.6 eV, 0.78 at 9.3 eV and 1.1 at 10.5 eV.", "The remaining notes are on the crystal's structure and ground state.", "The magnetic order is undecided, since the lowest states are too close to rank with confidence.", "An order of the f orbitals strains the crystal by up to 2.0% and shifts atoms by up to 0.02 Å, which is averaged out in the structure that is given."]}, "run_times": {"this_property": ["HSE06 single point with band energies, 2 runs (8 atoms, 50 k-points, bands at 3 k-points, spin-polarised): 75 s to 1.7 min each on 16 vCPUs (Intel Xeon).", "PBEsol+U single point, 2 runs (8 atoms, 16 k-points, spin-polarised): 6 s each on 4 vCPUs (Intel Xeon).", "PBEsol+U search for the lowest filling of the orbitals (8 atoms, 16 k-points, spin-polarised, light settings): 14 s on 4 vCPUs (Intel Xeon).", "r²SCAN+U single point with independent-particle optics, 2 runs (8 atoms, 6×6×6 k-mesh, spin-polarised): 56 s (1 k-point for the optics, 32 empty bands) and 9.6 min (54 empty bands, k·p interpolation between the k-points) on 4 vCPUs (Intel Xeon).", "Together these used 91 vCPU-minutes."]}}